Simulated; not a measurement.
{"film": "amorphous Ga–Zn oxide (Ga:Zn = 5:1)", "defect": "one added O", "series": "Added O atoms in amorphous Ga–Zn oxide (Ga:Zn = 5:1), from site to site", "method": "Plane-wave PAW DFT in our DFT code, at the one k-point (¼, ¼, ¼) and at the film's own fixed lattice. r²SCAN found the structures, with the middle of a smooth cutoff at 330 eV in the searches and then at 540 eV. HSE06, DD-PBE0 and HISS are single points at those structures, at 510 eV. DD-PBE0 has 1/ε∞ = 0.309 of exact exchange, by the film's calculated ε∞, and HISS is a double range-separated hybrid. An even number of electrons was relaxed without spin, and then tested for a lower magnetic state in r²SCAN, but in the hybrids only at a peroxide's saddles with a narrow gap. \"HSE06, relaxed\" is no single point, but has each structure converged again in HSE06. At each charge DFT relaxed starting structures about the site. Where a first round of those gave a form of the wanted sort, with an even number of electrons, a learned potential proposed more. The lowest form of that sort was taken, which needn't be the lowest in the cell. Where hops were searched, it then settled, step by step, into any lower minimum that it reaches with its charge kept, either over less than 0.2 eV or, if that minimum is no hop away, by a way no higher than its lowest hop. The film wasn't annealed about it. At −2 the added O is an oxide ion like the rest, and is taken to be the one that is left over when all O are matched to the perfect film's sites by the least movement. At 0 two O are bonded, as a peroxide. The first starts lay within about 3.5 Å of the chosen O, and were followed wherever they relaxed to. The charge −1, which has one hole within 4.2 Å of the added O, was searched from their forms. A single hole counts as trapped if two atoms have at least 0.45 of its spin in r²SCAN, by Hirshfeld's moments. r²SCAN tends to spread a hole, and to distort the film too little about it. It may find none where a hybrid would, and the hybrids' single points may bind one too weakly. That, or a missed form, would make the correlation energy U too low. So a hole was also relaxed in HSE06 directly, with the metals pushed back from one O near the defect, and the spin set there. It began from r²SCAN's lowest minimum, or from the form with no hole, and r²SCAN's starts may include its result. In \"HSE06, relaxed\", levels and comparisons between sites take the lower of the two forms, unless that hole went over 4.2 Å away. Where it's over 0.1 eV the lower, those comparisons leave out the other methods' values that involve this charge, as a film's means always do. They leave out those values in every method where HSE06's hole didn't stay at the defect, and r²SCAN's lies over 0.2 eV above one that spread or went elsewhere. A formation energy has the Fermi level at the same method's conduction edge, counts O from ½O₂ at rest, and has Kumagai and Oba's correction for a charge's images. A level (q/q′) is the Fermi level at which those charges' lowest forms tie. Unless they say otherwise, levels are counted from the same method's conduction edge in the perfect cell, with its atoms at rest, so a positive one is in the band. The valence edge is that cell's highest filled level, and a level under it means that the holes would rather be in the band. Two charges' forms may lie at different places, and what is calculated from both then includes the energy of that move. The edges are from a 2×2×2 mesh through Γ. Electrons that spread over more than a quarter of the atoms are the band's, and give no value. Atoms' charges and spins, lengths and harmonic wavenumbers are r²SCAN's, the last with all but the defect's own atoms held. A free energy adds the ideal gases, those atoms' modes and an O₂'s spin states, less the chosen O's three modes for each O of the film that those atoms include or replace, and no other change in the film's vibrations or edges. To see whether the glass itself had relaxed, each of r²SCAN's forms was undone and relaxed, which can miss a gain. A form one hop away wasn't, and may include one. It's the end of a hop that was recorded, and others may end lower. In, Ga and Zn count as bonded to O, F or N within 2.65, 2.35 and 2.5 Å, and to Cl within 0.35 more. Two anions are bonded within 2.1 Å, or 2.3 with Cl. A metal's count of O leaves out an added O₂. Its bond to O is broken or made if it passes that length by 0.15 Å on both sides. Coordinates are in Å from the middle of the defect's anions, or from the O that has most of a lone hole, as are a form's distances to the chosen site and to other forms. The film's change leaves out any atom that is added or taken out, with its bonds.", "film's_making": "The film is modelled by 8 cubic, periodic and stoichiometric cells of 174 atoms, with no surface and no hydrogen of their own. A learned potential cooled each from a melt, at 10 K/ps from 1,900 to 700 K, at no pressure. r²SCAN relaxed the cells to zero pressure, though a cube keeps a shear stress of about 1 GPa, and aged them: it put a vacancy (neutral, and +2) or a proton at each O, or a hydride beside each metal atom, relaxed, undid that and relaxed again, and kept any form that was over 0.04 eV lower with no O–O or metal–metal bond. A wider search can still find lower ones. A sputtered or ALD film isn't made so, and its structure may differ.", "known_errors": "At 30 sites of ten such defects in three compositions, r²SCAN's search was repeated with up to twice the starts and other random shakes. Of their 55 forms, 51 kept their energy within 0.05 eV. The other four differed by 0.3 to 0.5 eV (20 to 35% of r²SCAN's mean gap), two each way, so a search can miss a lower form. In cells four times as large, relaxed again in r²SCAN at the lower cutoff and with no new search, 55 formation energies moved by 0.13 eV, and 39 levels by 0.12 (root mean squares; both about 9% of that gap). Those of charged added O, of two holes and of two trapped electrons moved by up to 0.5. At the same structures, 16 r²SCAN levels differed in VASP by 0.04 eV, and 47 formation energies by 0.08 (root mean squares; 3 and 6% of that gap). From each method's conduction edge, 27 two-electron levels of added O, and of N, F or Cl in an O's place, lay on average 0.60 eV higher in r²SCAN than in the RPA with G₀W₀'s edge, and 0.42 higher in HSE06 (20 and 14% of G₀W₀'s gap). DD-PBE0's and HISS's differed from the RPA's by 2 and 4% of it (root mean squares).", "lab_check": "No energy or level of this defect in an amorphous film was compared with a measurement, so those and their trends with composition are unchecked. We found no sound measured energy of a peroxide of In, Ga or Zn. In crystals, the enthalpies of making Li₂O₂, SrO₂ and BaO₂ from their metals' oxides and O₂ were compared with measured ones, at 298 K and with r²SCAN's harmonic modes. HSE06's were too high by 0.29 eV for each added O (a root mean square; 49% of their size), which misses our bar of 0.2 eV, DD-PBE0's by 49%, HISS's by 41% and r²SCAN's by 27%. HSE06's changes between metals were off by 17% of the measured changes, within our bar of 50%. HSE06's gap of amorphous InGaZnO₄ is 21% under measured ones, and DD-PBE0's and HISS's are 8 to 9% over.", "cell": {"atoms": "Ga60 Zn12 O102", "side_Å": 12.83, "film's_density_g/cm³": 5.2}, "site": "cell 3, site 145, an O that was chosen at random, apart from its cell's others", "cell's_gap_eV": {"r²SCAN": 2.12, "HSE06": 3.35, "DD-PBE0": 4.66, "HISS": 4.3, "HSE06, relaxed": 3.4}, "calculated_static_permittivity_in_the_correction": 11.0, "charges": [{"charge": "0", "starting_structures": "48", "it_is": "a peroxide ion", "bonds": ["O–O at 1.481 Å"], "its_anions": [{"atom": "O", "its_metals_(and_how_many_O_each_has)": "Ga at 1.90 Å (4 O)", "Bader_charge_e": -0.66}, {"atom": "O", "its_metals_(and_how_many_O_each_has)": "Ga at 1.92 Å (4 O), Ga at 2.01 Å (5 O)", "Bader_charge_e": -0.76}], "from_the_chosen_site_Å": 2.79, "film's_change": {"furthest_move": "O by 1.67 Å", "move_over_0.5_Å": "2 O", "bonds_broken": "2 Ga–O", "bonds_made": "1 Zn–O"}, "atoms_within_3.5_Å_xyz": "O -0.57 -0.06 -0.46; O 0.57 0.06 0.46; Ga 1.22 -1.75 0.57; Ga -2.10 -0.37 0.63; Ga -0.01 1.55 1.68; O -1.60 0.58 2.10; O 0.63 -2.57 -0.97; O 0.97 2.46 -1.45; O -2.00 -2.22 0.68; O -1.01 2.83 0.63; O 1.82 2.13 1.41; Ga -1.22 -2.78 -0.94; Ga 2.42 2.06 -0.32; O -1.78 -1.59 -2.27; O 0.68 -2.63 2.04", "its_own_atoms'_wavenumbers_cm⁻¹": [887, 539, 497, 304, 266, 235], "formation_energy_eV": {"r²SCAN": 1.08, "HSE06": 1.25, "DD-PBE0": 1.25, "HISS": 1.24, "HSE06, relaxed": 1.25}, "to_add_for_a_free_energy_eV": {"against": "0.2 bar of O₂"}}, {"charge": "−1", "starting_structures": "7", "its_anions": [{"atom": "O", "its_metals_(and_how_many_O_each_has)": "Ga at 1.84 Å (4 O), Zn at 2.02 Å (5 O), Zn at 2.07 Å (5 O)", "Bader_charge_e": -1.1, "spin": 0.36}], "atoms_with_at_least_0.1_of_the_hole's_spin": [{"atom": "O", "its_metals_(and_how_many_O_each_has)": "Ga at 1.86 Å (4 O), Zn at 1.94 Å (5 O), Zn at 2.24 Å (5 O)", "Bader_charge_e": -0.99, "spin": 0.49, "is_the_defect's_own_atom": false}, {"atom": "O", "its_metals_(and_how_many_O_each_has)": "Ga at 1.84 Å (4 O), Zn at 2.02 Å (5 O), Zn at 2.07 Å (5 O)", "Bader_charge_e": -1.1, "spin": 0.36, "from_the_first_Å": 2.44, "is_the_defect's_own_atom": true}], "from_the_chosen_site_Å": 3.12, "film's_change": {"furthest_move": "Ga by 0.88 Å", "move_over_0.5_Å": "1 Ga and 2 O", "bonds_broken": "1 Ga–O and 1 Zn–O", "bonds_made": "1 Ga–O"}, "atoms_within_3.5_Å_xyz": "O 0.00 0.00 0.00; Ga 1.83 -0.13 -0.12; Zn -1.20 0.51 1.55; Zn -1.34 0.34 -1.53; O -1.65 1.78 0.15; O -2.55 -0.88 -0.53; O -1.27 -1.42 2.13; O 2.17 0.63 -1.74; O -0.36 -1.07 -2.65; O 2.32 -1.96 -0.17; Ga -1.92 -2.35 0.43; O 2.72 0.67 1.26; O 0.19 0.61 3.01; O -0.22 -3.22 0.21; Ga 1.26 -0.33 -3.06; Ga 1.36 -2.95 1.12; Zn 1.59 2.56 -1.71", "formation_energy_eV": {"r²SCAN": -0.24, "HSE06": 0.03, "DD-PBE0": -0.45, "HISS": -0.23, "HSE06, relaxed": -0.02}, "of_which_the_images'_correction_in_r²SCAN_eV": 0.12, "the_hole_as_it_relaxed_in_HSE06_directly,_with_that_method's_lengths_and_spins": {"its_anions": [{"atom": "O", "its_metals_(and_how_many_O_each_has)": "Ga at 1.82 Å (4 O), Zn at 2.00 Å (5 O), Zn at 2.02 Å (5 O)", "spin": 0.2}], "atoms_with_at_least_0.1_of_the_hole's_spin": [{"atom": "O", "its_metals_(and_how_many_O_each_has)": "Ga at 1.88 Å (4 O), Zn at 2.00 Å (5 O), Zn at 2.39 Å (5 O)", "spin": 0.73, "is_the_defect's_own_atom": false}, {"atom": "O", "its_metals_(and_how_many_O_each_has)": "Ga at 1.82 Å (4 O), Zn at 2.00 Å (5 O), Zn at 2.02 Å (5 O)", "spin": 0.2, "from_the_first_Å": 2.39, "is_the_defect's_own_atom": true}], "from_the_chosen_site_Å": 3.11, "from_the_other_charges'_forms_Å": {"0": 4.5, "−2": 0.4}, "film's_change": {"furthest_move": "Ga by 0.94 Å", "move_over_0.5_Å": "1 Ga and 3 O", "bonds_broken": "1 Ga–O and 1 Zn–O", "bonds_made": "1 Ga–O"}, "formation_energy_eV": {"HSE06, relaxed": -0.02}}}, {"charge": "−2", "starting_structures": "39", "it_is": "an oxide ion", "its_anions": [{"atom": "O", "its_metals_(and_how_many_O_each_has)": "Ga at 1.78 Å (4 O), Zn at 2.00 Å (5 O), Zn at 2.04 Å (5 O)", "Bader_charge_e": -1.31}], "from_the_chosen_site_Å": 3.11, "film's_change": {"furthest_move": "Ga by 0.88 Å", "move_over_0.5_Å": "1 Ga, 3 O and 1 Zn", "bonds_broken": "1 Ga–O and 1 Zn–O", "bonds_made": "1 Ga–O"}, "atoms_within_3.5_Å_xyz": "O 0.00 0.00 0.00; Ga 1.77 -0.02 -0.15; Zn -1.18 0.73 1.44; Zn -1.35 0.60 -1.40; O -1.85 1.97 0.12; O -2.62 -0.71 -0.57; O -1.34 -1.23 2.11; O -0.45 -0.85 -2.71; O 2.15 0.79 -1.76; Ga -1.93 -2.13 0.40; O 2.35 -1.84 -0.19; O 2.68 0.82 1.22; O 0.14 0.80 2.98; O -0.26 -3.08 0.21; Ga 1.32 -2.77 1.08; Ga 1.19 -0.13 -3.07", "its_own_atoms'_wavenumbers_cm⁻¹": [723, 386, 255], "highest_filled_Kohn–Sham_level,_where_it's_over_the_valence_edge_and_lies_at_the_defect,_from_the_conduction_edge_eV": {"r²SCAN": -1.33, "HSE06": -2.5, "DD-PBE0": -3.81, "HISS": -3.48, "HSE06, relaxed": -2.55}, "formation_energy_eV": {"r²SCAN": -1.76, "HSE06": -1.97, "DD-PBE0": -3.04, "HISS": -2.8, "HSE06, relaxed": -2.0}, "of_which_the_images'_correction_in_r²SCAN_eV": 0.5, "to_add_for_a_free_energy_eV": {"against": "0.2 bar of O₂", "100 °C": 0.39}}], "between_the_charges'_forms_in_r²SCAN_Å": {"0 and −1": 4.5, "0 and −2": 4.4, "−1 and −2": 0.2}, "levels_from_the_conduction_edge_eV": {"(0/−2)": {"r²SCAN": -1.42, "HSE06": -1.61, "DD-PBE0": -2.15, "HISS": -2.02, "HSE06, relaxed": -1.62}, "(0/−1)": {"r²SCAN": -1.32, "HSE06": -1.22, "DD-PBE0": -1.7, "HISS": -1.47, "HSE06, relaxed": -1.26}, "(−1/−2)": {"r²SCAN": -1.52, "HSE06": -2.0, "DD-PBE0": -2.59, "HISS": -2.57, "HSE06, relaxed": -1.99}}, "those_levels_over_the_valence_edge_eV": {"(0/−2)": {"r²SCAN": 0.7, "HSE06": 1.74, "DD-PBE0": 2.51, "HISS": 2.28, "HSE06, relaxed": 1.78}, "(0/−1)": {"r²SCAN": 0.79, "HSE06": 2.13, "DD-PBE0": 2.96, "HISS": 2.83, "HSE06, relaxed": 2.14}, "(−1/−2)": {"r²SCAN": 0.6, "HSE06": 1.35, "DD-PBE0": 2.06, "HISS": 1.73, "HSE06, relaxed": 1.41}}, "correlation_energy_U,_the_second_electron's_level_less_the_first's_eV": {"r²SCAN": -0.19, "HSE06": -0.78, "DD-PBE0": -0.9, "HISS": -1.1, "HSE06, relaxed": -0.72}, "stablest_of_these_charges_at_the_conduction_edge,_before_any_hop": {"r²SCAN": "−2", "HSE06": "−2", "DD-PBE0": "−2", "HISS": "−2", "HSE06, relaxed": "−2"}, "those_methods_agree_on_it": true, "note_on_the_runs": "A run of rough relaxations has up to four, with the time of all and the steps of the longest.", "run_times": ["rough r²SCAN relaxations of a search, in our DFT code, 35 runs (174 to 175 atoms): 55 to 2,023 s each on 4 vCPUs (AMD EPYC, Intel Xeon).", "relaxations with a learned potential, and not DFT, 2 runs (175 atoms): 7 s each on one shared H100.", "r²SCAN relaxation and single point, in our DFT code, 4 runs (174 to 175 atoms): 192 to 688 s each on 8 vCPUs (AMD EPYC, Intel Xeon).", "single points in HSE06, DD-PBE0, HISS, with the search for lower states, in our DFT code, 4 runs (174 to 175 atoms): 40 to 152 s each on one H100.", "HSE06 relaxation and single point, in our DFT code, 5 runs (174 to 175 atoms): 24 to 67 s each on one H100.", "r²SCAN force constants by finite differences, in our DFT code, 3 runs (174 to 175 atoms): 356 to 472 s each on 8 vCPUs (AMD EPYC, AMD EPYC 9755, Intel Xeon).", "the molecule O₂ in each method, in our DFT code (2 atoms): 44 s on one H200.", "single points in r²SCAN, HSE06, DD-PBE0, HISS, with the search for lower states, in our DFT code (174 atoms): 124 s on one H100.", "single points in HSE06, with the search for lower states, in our DFT code (174 atoms): 39 s on one H100."]}